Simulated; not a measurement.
{"formula": "Zn5Te4Se", "space_group": "P3m1", "property": "relaxed structure and formation energy", "method": {"name": "r²SCAN+rVV10", "program": "dft", "known_error": "On compounds with a large volume per atom in our tests, it missed measured formation enthalpies by 0.06 eV per atom and volumes by 1.7% on average. Its competing phases and elements may have used any of our builds. Put on one zero, their energies agreed within 0.13 meV per atom in nine of ten, but about one magnetic run in fifty ended in another state."}, "notes": ["A learned potential took the relaxation's first steps, and DFT finished it. No distortion of lower symmetry was looked for, except any that an order of spins or orbitals brings, so the crystal may be unstable against one.", "The values with spin–orbit coupling rest on a further run, with no atom moved. All the others leave it out.", "The hull is built from a list of measured and predicted phases of these elements, in the same method. Most of those were relaxed by a learned potential and then loosely by DFT, which in a few left the potential's cell as it was.", "A label such as Zn1 counts that element's sites, in the structure's order.", "The formation energy is relative to hcp Zn, trigonal Te and trigonal Se.", "Our list of phases has no other structure of this formula, so none was compared.", "Without spin–orbit coupling, a narrow gap in r²SCAN+rVV10 of a compound of Sb, Te, Hg or Tl can be too wide as well as too narrow.", "With spin–orbit coupling a gap in r²SCAN+rVV10 is usually too narrow, so it needn't be nearer the real one than the gap without."], "caution": "Some of these results are doubtful; see the notes after them.", "structure": {"cell": {"a": 4.231, "c": 34.802}, "sites": [["Zn", "1a", 0, 0, 0], ["Zn", "1a", 0, 0, 0.193], ["Zn", "1a", 0, 0, 0.3863], ["Zn", "1a", 0, 0, 0.5911], ["Zn", "1a", 0, 0, 0.7955], ["Zn", "1b", "1/3", "2/3", 0.1024], ["Zn", "1b", "1/3", "2/3", 0.2957], ["Zn", "1b", "1/3", "2/3", 0.4888], ["Zn", "1b", "1/3", "2/3", 0.6933], ["Zn", "1b", "1/3", "2/3", 0.8978], ["Te", "1a", 0, 0, 0.0756], ["Te", "1a", 0, 0, 0.2689], ["Te", "1a", 0, 0, 0.4622], ["Te", "1a", 0, 0, 0.6666], ["Te", "1a", 0, 0, 0.8711], ["Te", "1b", "1/3", "2/3", 0.5644], ["Te", "1b", "1/3", "2/3", 0.7689], ["Te", "1b", "1/3", "2/3", 0.9733], ["Se", "1b", "1/3", "2/3", 0.1728], ["Se", "1b", "1/3", "2/3", 0.3661]], "relaxed_in": "r²SCAN+rVV10", "before_relaxation": {"source": "a calculated one from the Alexandria database", "space_group": "P3m1", "cell": {"a": 4.303, "c": 35.335}, "sites": [["Zn", "1a", 0, 0, 0], ["Zn", "1a", 0, 0, 0.1933], ["Zn", "1a", 0, 0, 0.3868], ["Zn", "1a", 0, 0, 0.5912], ["Zn", "1a", 0, 0, 0.7956], ["Zn", "1b", "1/3", "2/3", 0.1023], ["Zn", "1b", "1/3", "2/3", 0.2958], ["Zn", "1b", "1/3", "2/3", 0.4891], ["Zn", "1b", "1/3", "2/3", 0.6935], ["Zn", "1b", "1/3", "2/3", 0.8978], ["Te", "1a", 0, 0, 0.0757], ["Te", "1a", 0, 0, 0.2692], ["Te", "1a", 0, 0, 0.4627], ["Te", "1a", 0, 0, 0.6669], ["Te", "1a", 0, 0, 0.8713], ["Te", "1b", "1/3", "2/3", 0.5648], ["Te", "1b", "1/3", "2/3", 0.7691], ["Te", "1b", "1/3", "2/3", 0.9735], ["Se", "1b", "1/3", "2/3", 0.1728], ["Se", "1b", "1/3", "2/3", 0.3664]]}}, "values": {"formation_energy_eV_per_atom": -0.569, "energy_above_hull_meV_per_atom": 23, "cohesive_energy_eV_per_atom": 2.68, "band_gap_eV": 1.03, "gap_is_direct": true, "least_direct_gap_eV": 1.03, "density_g_per_cm3": 5.64, "volume_Å3_per_atom": 26.98, "magnetic_order": "none", "formation_energy_with_spin_orbit_eV_per_atom": -0.562, "band_gap_with_spin_orbit_eV": 0.75, "least_direct_gap_with_spin_orbit_eV": 0.75, "dimensions_of_bonding": 3, "is_polar": true, "nearest_neighbours_Å": {"Zn–Se": 2.45, "Zn–Te": 2.61}, "neighbours": {"Zn1, Zn4, Zn5, Zn8, Zn9 and Zn10": "4 Te at 2.61 to 2.63 Å [ZnTe₄ tetrahedron]", "Zn2 and Zn3": "3 Se at 2.54 Å and 1 Te at 2.64 Å [ZnSe₃Te tetrahedron, angles 106 to 113°]", "Zn6 and Zn7": "1 Se at 2.45 Å and 3 Te at 2.61 to 2.62 Å [ZnSeTe₃ tetrahedron]", "Te1, Te2, Te3, Te4, Te5, Te6, Te7 and Te8": "4 Zn at 2.61 to 2.64 Å", "Se1 and Se2": "4 Zn at 2.45 to 2.54 Å"}, "shortest_distances_of_other_pairs_Å": {"Zn–Zn": 3.99}, "lowest_mixture_of_other_formulas": [{"formula": "ZnTe", "space_group": "F-43m", "share_of_atoms": 0.8, "formation_energy_eV_per_atom": -0.534, "structure_is_from": "the Materials Project"}, {"formula": "ZnSe", "space_group": "F-43m", "share_of_atoms": 0.2, "formation_energy_eV_per_atom": -0.828, "structure_is_from": "the Materials Project"}], "energy_above_that_mixture_meV_per_atom": 23}, "notes_on_the_results": {"notes": ["Through its 1 to 4 Te and 0 to 3 Se, each Zn shares corners with 12 Zn (Zn–Te/Se–Zn 106 to 113°).", "The relaxed crystal is itself among the listed phases, one from Alexandria.", "No moments survive from a start with parallel spins.", "The band gap is direct, at Γ.", "Its band edges weren't searched for again with spin–orbit coupling, so its gap with that may be too wide."]}, "run_times": {"relaxation_and_ground_state": ["The learned potential PET-MAD, first guess at the structure, which DFT may not use (20 atoms): 15 s on 4 vCPUs (Intel Xeon).", "r²SCAN+rVV10 single point, 2 runs (20 atoms): 20 s (25 k-points) and 46 s (27 k-points, spin-polarised) on 4 vCPUs (AMD EPYC).", "r²SCAN+rVV10 single point (20 atoms, 144 k-points): 18 s on 16 vCPUs (AMD EPYC).", "r²SCAN+rVV10 relaxation (20 atoms, 27 k-points, 5 steps): 15 s on 16 vCPUs (AMD EPYC).", "r²SCAN+rVV10 single point with band energies (20 atoms, 36 k-points, bands at 26 k-points): 18 s on 16 vCPUs (AMD EPYC).", "r²SCAN+rVV10 single point with band energies (20 atoms, 36 k-points, bands at 6 k-points): 28 s on 4 vCPUs (AMD EPYC).", "r²SCAN+rVV10+SOC single point with band energies (20 atoms, 25 k-points, bands at 7 k-points): 22 s on 16 vCPUs (AMD EPYC).", "Together these used 27 vCPU-minutes."]}}